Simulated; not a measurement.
{"formula": "Tc3Pd", "space_group": "P6_3/mmc", "property": "Bader charges", "method": {"name": "r²SCAN, with Bader's analysis of the density", "program": "our DFT code", "known_error": "In our tests on over 100 crystals, our DFT code's and VASP's mean charges of an element differed by 0.01 e in the median, and by about 0.3 e at most, in perchlorates, where our DFT code's match a calculation with all the electrons."}, "notes": ["A Bader charge is not an oxidation state: in a salt it's usually smaller, and in an alloy it also counts how the atoms share the space.", "Our own script averages the atoms' charges, and gives any maximum of the density on a bond between two like atoms of a non-metal or metalloid to those atoms.", "Electrons between the atoms, as in an electride, count as an atom's unless the density has a maximum there."], "structure": {"cell": {"a": 5.499, "c": 4.36}, "sites": [["Tc", "6h", 0.8423, 0.6846, 0.25], ["Pd", "2c", "1/3", "2/3", 0.25]], "relaxed_in": "r²SCAN", "starting_structure": "a calculated one from the Materials Project"}, "values": {"mean_charges_e": {"Tc": 0.21, "Pd": -0.64}, "mean_basin_volumes_Å3": {"Tc": 13.9, "Pd": 15.4}}, "ground_state": {"method": "r²SCAN", "program": "our DFT code", "energy_above_hull_meV_per_atom": 0, "magnetic_order": "none"}, "run_times": {"this_property": ["Our DFT code, r²SCAN single point with Bader charges (8 atoms, 972 k-points): 61 s on 4 vCPUs (Intel Xeon)."]}}